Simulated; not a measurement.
{"formula": "Ba2Sr2P2O", "space_group": "I4/mmm", "property": "Seebeck coefficient against doping and temperature", "of": {"carriers": "holes"}, "method": {"name": "Boltzmann equation at a constant relaxation time, on r²SCAN's bands with spin–orbit coupling and without rVV10", "program": "The DFT code and BoltzTraP2 26.3.1", "known_error": "In our tests on 18 doped crystals with gaps under 1 eV in r²SCAN, it missed 76 measured coefficients by 24 μV/K in the median, and nine in ten by under 100. Our checks add no k-points between the lines that a note describes, so a value can occasionally be off by several times what they show, above all where many bands cross near an edge, as in a supercell."}, "notes": ["Each mass is that of one parabolic band with as many holes and the same conductivity or Seebeck coefficient. Those are of the holes alone, and count the undoped crystal's own among them.", "The values without an axis are for grains of all orientations side by side.", "While one sign of carrier conducts, the coefficient depends on how the relaxation time changes with energy, and not on its length. The second set of values has scattering in proportion to the density of states, which in doped crystals missed measurements by more, nearly always falling short, and sometimes had the wrong sign.", "Doping only moves the Fermi level in the static crystal's bands, which is crude at 10²¹ per cm³. Phonon drag and polarons are left out, and whether the crystal can be so doped or so heated isn't calculated."], "caution": "Some of these results are doubtful; see the notes after them.", "values": {"net_doping_per_cm3": [1e+18, 1e+19, 1e+20, 1e+21], "seebeck_coefficient_microvolt_per_K": {"300 K": [424, 239, 115, 48], "600 K": [580, 386, 216, 108], "900 K": [470, 483, 298, 152]}, "seebeck_coefficient_with_scattering_by_density_of_states_microvolt_per_K": {"300 K": [344, 158, 37, -57], "600 K": [464, 270, 98, -16], "900 K": [77, 346, 167, 24]}, "seebeck_coefficient_by_axis_microvolt_per_K": {"a": {"300 K": [424, 238, 114, 45], "600 K": [578, 384, 213, 107], "900 K": [465, 481, 297, 152]}, "c": {"300 K": [432, 245, 120, 65], "600 K": [600, 406, 237, 112], "900 K": [516, 497, 310, 148]}}, "conductivity_over_relaxation_time_1e18_per_ohm_m_s": {"300 K": [0.062, 0.59, 5.0, 23], "600 K": [0.042, 0.41, 3.6, 20], "900 K": [0.035, 0.27, 2.6, 18]}, "conductivity_over_relaxation_time_by_axis_1e18_per_ohm_m_s": {"a": {"300 K": [0.084, 0.81, 6.9, 29], "600 K": [0.057, 0.56, 4.9, 27], "900 K": [0.046, 0.37, 3.4, 24]}, "c": {"300 K": [0.017, 0.16, 1.4, 9.7], "600 K": [0.012, 0.12, 1.1, 7.8], "900 K": [0.011, 0.089, 0.85, 6.5]}}, "undoped_seebeck_coefficient_microvolt_per_K": {"600 K": -252, "900 K": -238}, "undoped_seebeck_coefficient_with_scattering_by_density_of_states_microvolt_per_K": {"600 K": -559, "900 K": -443}, "undoped_seebeck_coefficient_by_axis_microvolt_per_K": {"a": {"600 K": -254, "900 K": -246}, "c": {"600 K": -230, "900 K": -163}}, "undoped_conductivity_over_relaxation_time_1e18_per_ohm_m_s": {"600 K": 0.00081, "900 K": 0.027}, "undoped_conductivity_over_relaxation_time_by_axis_1e18_per_ohm_m_s": {"a": {"600 K": 0.0011, "900 K": 0.037}, "c": {"600 K": 0.00024, "900 K": 0.0078}}, "undoped_carriers_of_each_sign_per_cm3": {"600 K": 6400000000000000.0, "900 K": 2.7e+17}, "fermi_level_below_the_valence_band_top_eV": {"300 K": [-0.06, 0.01, 0.11, 0.25], "600 K": [-0.2, -0.08, 0.05, 0.22], "900 K": [-0.39, -0.21, -0.03, 0.19]}, "conductivity_mass_in_electron_masses": {"300 K": [0.46, 0.47, 0.56, 1.2], "600 K": [0.67, 0.68, 0.78, 1.4], "900 K": [1.0, 1.0, 1.1, 1.5]}, "seebeck_mass_in_electron_masses": {"300 K": [0.58, 0.62, 0.92, 1.6], "600 K": [0.98, 1.0, 1.2, 2.0], "900 K": [1.4, 1.5, 1.6, 2.1]}, "highest_power_factor_over_relaxation_time_1e10_W_per_m_K2_s": {"300 K": 7.3, "600 K": 24, "900 K": 42}, "doping_at_that_power_factor_per_cm3": {"300 K": 2e+20, "600 K": 1e+21, "900 K": 1e+21}, "seebeck_coefficient_at_that_power_factor_microvolt_per_K": {"300 K": 86, "600 K": 108, "900 K": 152}, "with_a_coefficient_of_at_least_100_microvolt_per_K": {"highest_power_factor_over_relaxation_time_1e10_W_per_m_K2_s": {"300 K": 7.1}, "doping_at_that_power_factor_per_cm3": {"300 K": 1e+20}, "seebeck_coefficient_at_that_power_factor_microvolt_per_K": {"300 K": 100}}, "gap_of_these_bands_eV": 0.87}, "structure": {"cell": {"a": 4.855, "c": 16.71}, "sites": [["Ba", "4e", 0, 0, 0.1734], ["Sr", "4c", 0, 0.5, 0], ["P", "4e", 0, 0, 0.3697], ["O", "2a", 0, 0, 0]], "relaxed_in": "r²SCAN+rVV10", "starting_structure": "a calculated one, made by putting other elements into a structure from the Materials Project or the Crystallography Open Database and relaxing it with the learned potential PET-OMat"}, "ground_state": {"method": "r²SCAN+rVV10", "program": "dft", "energy_above_hull_meV_per_atom": 0, "magnetic_order": "none"}, "notes_on_the_results": {"notes": ["The undoped crystal's own electrons and holes change the coefficient by 10 μV/K or more up to 10¹⁸ per cm³ at 900 K, and the second set's often at heavier doping and lower temperature too. Those values hang on the gap, and on giving electrons and holes the same relaxation time. r²SCAN usually makes a gap too narrow. HSE06 gives these bands a gap of 1.19 eV.", "The bands have a gap of 0.87 eV, against a gap of 0.91 eV without spin–orbit coupling.", "Within 0.3 eV of their top, the valence bands have maxima at the zone-boundary point k = (0, 0, 1) (one valley), at the zone-boundary point k = (0, 0, 1) (one valley, 0.08 eV lower), at a point near k = (0.24, 0, 1) (4 valleys, 0.22 eV lower) and at a point near k = (0.17, 0, 1) (4 valleys, 0.28 eV lower). Here k is in the reciprocal axes of the conventional cell. Valleys with a barrier of under 15 meV between them count as one. Where two bands cross, the interpolation can make the crossing look like a valley.", "The sums count the calculated bands' states within 1.2 eV of the band edges, with BoltzTraP2's limit on the Fermi function's argument (fd._FD_XMAX) set to 60. For the second set, our script finds the mean squared velocity at each energy in bins of 0.005 meV, on up to eight randomly shifted k-meshes.", "BoltzTraP2 interpolated the bands from 234 k-points that symmetry leaves distinct, and misses further points near the edges by about 3 meV. The crystal's lattice planes lie up to 8.4 Å apart, so each k-point near a band edge was put on a line of 12 across the zone, at right angles to those planes. As a check, the sums were repeated with lines of half as many, and with a Fourier series that is smoother from one line to the next, each time with other random shifts. That changes the given tables of Seebeck coefficients and conductivities by 4% or less, with a coefficient's size taken as at least 86 μV/K and at most 500.", "The undoped values hang on the gap, and the coefficient above all on the assumption that electrons and holes have the same relaxation time. At 600 K they hold only for a perfect crystal, since a real one's defects can outnumber so few carriers. At 300 K so few carriers cross the gap that they aren't given.", "The highest power factor is sought among the dopings of 10¹⁷ to 10²¹ per cm³ that give the coefficient the carriers' own sign, and leave the Fermi level within 0.5 eV of the gap. At 600 and 900 K it is still rising at one of those limits. At 300 K its coefficient is under 100 μV/K in size, so the carriers' own conduction of heat would leave a poor thermoelectric.", "The remaining notes are on the crystal's structure and ground state.", "At its size, the gap in r²SCAN+rVV10 is typically 20 to 40% too narrow, by our tests, and can be under half the real one."]}, "run_times": {"this_property": ["r²SCAN single point, 2 runs (7 atoms): 6 s (75 k-points) and 12 s (243 k-points) on 4 vCPUs (AMD EPYC).", "r²SCAN single point with band energies, 2 runs (7 atoms, 75 k-points): 7 s (bands at 3 k-points) and 12 s (bands at 39 k-points) on 4 vCPUs (AMD EPYC).", "r²SCAN+SOC single point with band energies, 3 runs (7 atoms, 75 k-points): from 8 s (bands at 23 k-points) to 9 s (bands at 51 k-points) on 16 vCPUs (AMD EPYC), summing to 26 s.", "r²SCAN+SOC single point with band energies (7 atoms, 75 k-points, bands at 160 k-points): 3.5 min on 4 vCPUs (Intel Xeon).", "BoltzTraP2, band interpolation and Boltzmann transport, 3 runs (7 atoms, 7 bands): from 14 s (153 irreducible k-points) to 17 s (234 irreducible k-points) on 4 vCPUs (AMD EPYC), summing to 47 s.", "BoltzTraP2, band interpolation and search for valleys (7 atoms, 7 bands, 80 irreducible k-points): 2 s on 4 vCPUs (Intel Xeon).", "Together these used 27 vCPU-minutes."]}}